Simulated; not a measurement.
{"formula": "Ni3Zn7", "space_group": "C2/m", "property": "optical response and colour of a metal", "method": {"name": "r²SCAN", "program": "dft", "known_error": "In our tests on 21 metals, its reflectance near 633 nm missed the measured one by 4 percentage points in the median, but by 19 to 28 in copper, TiN and AuAl₂, and in an earlier test by 38 in VN."}, "notes": ["The spectrum is that of independent particles, without local fields or spin–orbit coupling. The free electrons' damping isn't calculated, but taken as 0.1 eV. The transitions between bands are smeared by 0.1 eV, and their lifetimes, which would smooth peaks and dips, are left out.", "A reflectance is a flat surface's at normal incidence, and the colour is that of its mirror reflection in daylight. They and ε are means over polarisations. The film is free-standing and has that mean ε, and the sunlight is AM1.5G. The sphere is far smaller than the wavelength, and a value for a range is a mean over photon energy. The dip is the lowest clear local minimum from 390 to 750 nm, and its place is only rough.", "The lowest plasmon is taken as the first energy at which ε₁ rises through zero with an ε₂ under 2, or under 5 if that zero is sharp. The strongest peak of energy loss can lie far higher. Over 8 eV ε₁ often grazes zero, so the plasmon can be many eV wide, and another zero could have counted. Its energy hasn't been tested against measurement."], "values": {"unscreened_plasma_energy_of_free_electrons_eV": 6.65, "least_unscreened_plasma_energy_over_polarisations_eV": 6.07, "polarisation_of_plasmon_and_onset": "in the direction in which the crystal conducts best", "lowest_plasmon_eV": 13.7, "interband_onset_eV": null, "reflectance_percent": {"450 nm": 48, "550 nm": 43, "633 nm": 46, "650 nm": 49}, "permittivity_at_633_nm": {"ε1": -1.9, "ε2": 9.8}, "dip_in_reflectance": {"wavelength_nm": 590, "reflectance_percent": 42}, "interband_ε2": {"0.5 eV": 56, "0.75 eV": 23, "1 eV": 18, "1.25 eV": 12, "1.5 eV": 9.6, "2 eV": 9.5, "3 eV": 23, "5 eV": 9.1}, "plasmonic_quality_−ε1/ε2_at_633_nm": 0.2, "colour_CIELAB": {"L*": 72, "a*": 3, "b*": -5, "C*": 6}, "sunlight_absorbed_by_an_opaque_piece_percent": 34, "daylight_through_a_10_nm_film_percent": 34, "width_of_hyperbolic_range_eV": 0.0, "absorption_of_a_small_sphere_in_water_um2_per_um3": {"400 to 700 nm": 16, "700 to 1350 nm": 5.6}, "mean_interband_ε2_from_800_to_2500_nm": 20}, "structure": {"cell": {"a": 13.255, "b": 3.74, "c": 5.14, "beta": 103.44}, "sites": [["Ni", "2a", 0, 0, 0], ["Ni", "4i", 0.1945, 0, 0.6095], ["Zn", "2c", 0, 0, 0.5], ["Zn", "4i", 0.2023, 0, 0.1213], ["Zn", "4i", 0.3924, 0, 0.6856], ["Zn", "4i", 0.4013, 0, 0.1891]], "relaxed_in": "r²SCAN", "starting_structure": "a calculated one from the Alexandria database"}, "ground_state": {"method": "r²SCAN", "program": "dft", "energy_above_hull_meV_per_atom": 38, "magnetic_order": "none"}, "notes_on_the_results": {"notes": ["The free electrons' plasma energy is 6.65 eV (7.1 perpendicular to the ab plane, 6.8 along b and 6.1 along a). The plasmon is given for light polarised in the direction in which the crystal conducts best. That polarisation's ε₁ first rises through zero at 2.07 eV, but with an ε₂ of 10 that is too damped to count as a plasmon. The lowest zero that is sharp, or has little loss, is the plasmon at 13.70 eV.", "Up to 8 eV, the mean ε₂ of the transitions between bands has local peaks of 23 at 3.0 eV and 13 at 4.4 eV. For light polarised in the direction in which the crystal conducts best, the ε₂ of the transitions between bands is already over 1 at 0.3 eV, the lowest energy that is looked at, so no onset is given. A clear window, in which it stays under 1 just above the plasmon, is looked for only where the plasmon lies under 5 eV.", "At 633 nm, depending on the polarisation, the reflectance runs from 43 to 52%, a contrast of 9 points.", "Between 0.5 and 5 eV, a small sphere of it in water absorbs with its most prominent peak at 4.00 eV, where its cross-section for each volume is 53 μm² per μm³ and ε is −2.2 + 7.6i for the polarisation that absorbs most. The sphere's plasmon needs ε₁ near −3.5 and a small ε₂.", "From 4.12 eV to 4.34 eV, ε₁ is negative for one polarisation and positive for another, and that is the widest of several such stretches. But to count as hyperbolic it has to be larger in size than ε₂ in both, and no such range is 0.05 eV wide. Within that stretch it comes nearest at 4.19 eV, where ε is −0.93 + 8.6i at 26° from a and 1.1 + 10i at 13° from c."]}, "run_times": {"this_property": ["r²SCAN single point with independent-particle optics (10 atoms, 540 k-points, 270-point k-mesh for the optics, 126 bands, k·p interpolation between the k-points): 50 s on 16 vCPUs (AMD EPYC)."]}}